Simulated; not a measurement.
{"formula": "GaAlSb2", "space_group": "P-4m2", "property": "spin–orbit splittings at the band edges", "method": {"name": "r²SCAN with spin–orbit coupling", "program": "dft", "known_error": "In our tests on 11 semiconductors with no atom heavier than tellurium, r²SCAN's split-off energies were typically 5% under the measured ones (in Carrier and Wei, arXiv:cond-mat/0403409), while its gaps are usually too narrow, and its spin splittings have had only one test against measurement (Sakano et al., arXiv:1205.3005)."}, "notes": ["The bands, and so the gap, were made self-consistent with spin–orbit coupling, with no atom moved.", "Coordinates of k are in the reciprocal axes of the conventional cell.", "The remaining notes are on the crystal's structure and ground state.", "Without spin–orbit coupling, a narrow gap in r²SCAN+rVV10 of a compound of Sb, Te, Hg or Tl can be too wide as well as too narrow.", "With spin–orbit coupling a gap in r²SCAN+rVV10 is usually too narrow, so it needn't be nearer the real one than the gap without."], "values": {"r²SCAN_gap_without_the_coupling_eV": 0.77, "r²SCAN_gap_with_the_coupling_eV": 0.55, "valence_top_at": "Γ", "conduction_bottom_at": "near k = (0.49, 0, 0.5)", "valence_split_off_energy_eV": 0.68, "valence_spin_splitting_meV": 0, "valence_spin_splitting_coefficient_α_eV_Å": "under 0.05", "conduction_spin_splitting_meV": 7, "conduction_spin_splitting_coefficient_α_eV_Å": 0.39}, "structure": {"cell": {"a": 4.338, "c": 6.129}, "sites": [["Ga", "1a", 0, 0, 0], ["Al", "1c", 0.5, 0.5, 0.5], ["Sb", "2g", 0, 0.5, 0.2487]], "relaxed_in": "r²SCAN+rVV10", "starting_structure": "a calculated one from the Open Quantum Materials Database"}, "ground_state": {"method": "r²SCAN+rVV10", "program": "dft", "energy_above_hull_meV_per_atom": 4, "magnetic_order": "none"}, "notes_on_the_results": {"notes": ["Without the coupling, the valence edge at Γ has three levels within 15 meV. With it, the second pair of levels there lies 12 meV lower than the first, and the third 684 meV lower. That fits one threefold level which the crystal field has split, with a split-off energy of 678 meV, though the levels' orbitals weren't examined.", "Without the coupling, the conduction edge isn't a threefold level that lies clear of the other bands, so it gets no split-off energy.", "Spins at the valence edge: the band's two branches lie within 1 meV of each other. Near Γ they have no splitting that is linear in k, or one with a coefficient under 0.05 eV Å.", "Spins at the conduction edge: the band's two branches lie 7.0 meV apart. The edge lies 0.011 Å⁻¹ from R, where time reversal makes them meet, and 1.6 meV lower than the band there. Near R they part by 2αk, with a linear coefficient α of 0.39 eV Å along [0 1 0], 0.35 along [1 0 0], and next to nothing at right angles to both. The spins circle round the point at right angles to k, in Rashba's pattern. Their component along any one axis makes up at most 56% of their squared length, with each direction of k weighted by its splitting squared. By the same measure, Rashba's pattern makes up 100%. The points that are equivalent to it, or nearly, have other axes, and over them all the share is 50%."]}, "run_times": {"this_property": ["r²SCAN single point, 2 runs (4 atoms): 3 s (72 k-points) and 5 s (360 k-points) on 4 vCPUs (AMD EPYC).", "r²SCAN single point with band energies, 4 runs (4 atoms, 245 k-points): from 4 s (bands at 17 k-points) to 11 s (bands at 24 k-points) on 4 vCPUs, summing to 32 s.", "r²SCAN+SOC single point with band energies (4 atoms, 108 k-points, with a search for the band edges over many further k-points): 9 s on 16 vCPUs (AMD EPYC).", "Together these used 5.1 vCPU-minutes."]}}